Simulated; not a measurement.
{"formula": "La6MgGe2", "space_group": "Immm", "property": "magnetic ground state among collinear orders", "method": {"name": "r²SCAN", "program": "dft", "known_error": "On metals with no moment on V to Ni or in an f shell in our tests, it told rightly whether a magnet has a net moment or is an antiferromagnet in 4 of 7, gave moments to 7 of 18 that have no magnetic order, and made weak magnets' moments several times too large. Its competing phases and elements may have used any of our builds. Put on one zero, their energies agreed within 0.13 meV per atom in nine of ten, but about one magnetic run in fifty ended in another state."}, "notes": ["The moments are spins alone, and a site's is that within a sphere whose radius is about 0.4 of its atom's shortest bond.", "A label such as La1 counts that element's sites, in the structure's order.", "The polarisation is averaged over about 0.1 eV."], "caution": "Some of these results are doubtful; see the notes after them.", "values": {"magnetic_order": "ferromagnetic", "kind_of_order_is_decided_in_this_method": true, "net_moment_μB_per_formula_unit": 0.95, "magnetisation_T": 0.038, "site_moments_μB": {"La1": 0.11, "La3": 0.04, "Mg2": 0.14}, "spin_polarisation_at_fermi_level_percent": 2, "list_of_orders": [{"order": "parallel spins", "energy_meV_per_magnetic_atom": 0}, {"order": "weak moments", "energy_meV_per_magnetic_atom": 15.0}, {"order": "no moments", "energy_meV_per_magnetic_atom": 23}]}, "structure": {"cell": {"a": 10.323, "b": 10.533, "c": 10.777}, "sites": [["La", "8l", 0, 0.2008, 0.2568], ["La", "8m", 0.3036, 0, 0.3329], ["La", "8n", 0.2752, 0.173, 0], ["Mg", "2a", 0, 0, 0], ["Mg", "2c", 0.5, 0.5, 0], ["Ge", "4g", 0, 0.3289, 0], ["Ge", "4j", 0.5, 0, 0.1179]], "relaxed_in": "r²SCAN", "starting_structure": "a calculated one from the Alexandria database"}, "ground_state": {"method": "r²SCAN", "program": "dft", "energy_above_hull_meV_per_atom": 60}, "notes_on_the_results": {"notes": ["By their coarse meshes of k-points, the list's energies can be several meV off.", "DFT often gives a metal weak moments that the real one lacks, so this one's may not be real.", "This is the lowest state found from eight collinear starts. The list's distances and energies, per magnetic atom, are from rougher runs with fewer k-points, on the structure relaxed from parallel spins. With the two compared states relaxed and with the full k-points, the best other state, which has no moments, lies 21 meV per magnetic atom higher. Most of the moment lies outside the spheres of the atoms that count as magnetic, so these energies aren't couplings between those atoms' spins. The atoms that count as magnetic here are 1/3 of the La."]}}